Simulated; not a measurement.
{"formula": "CaZnCo2F8", "space_group": "Cmmm", "property": "magnetic ground state among collinear orders", "method": {"name": "r²SCAN+U (U = 2.3 eV on Co)", "program": "dft", "known_error": "On oxides and halides with a U in our tests, it told rightly whether a magnet has a net moment or is an antiferromagnet in 158 of 184, missed measured ordered moments by 0.3 μB on average, and gave an order to 10 of 11 that really have none. Its competing phases and elements may have used one too. Put on one zero, their energies agreed within 0.13 meV per atom in nine of ten, but about one magnetic run in fifty ended in another state."}, "notes": ["The moments are spins alone, and a site's is that within a sphere whose radius is about 0.4 of its atom's shortest bond.", "A label such as F2 counts that element's sites, in the structure's order.", "In our tests on five chlorides and bromides, the gap in r²SCAN with a U was up to 1.5 eV too narrow. We have tested no fluoride, whose gap may be several eV too narrow."], "caution": "Some of these results are doubtful; see the notes after them.", "structure": {"cell": {"a": 6.764, "b": 6.857, "c": 6.523}, "sites": [["Ca", "2a", 0, 0, 0], ["Zn", "2d", 0, 0, 0.5], ["Co", "4l", 0, 0.5, 0.2588], ["F", "4i", 0, 0.3212, 0], ["F", "4j", 0, 0.3027, 0.5], ["F", "8o", 0.2025, 0, 0.2707]], "relaxed_in": "r²SCAN+U (U = 2.3 eV on Co)", "starting_structure": "a calculated one from the Alexandria database"}, "values": {"magnetic_order": "antiferromagnetic", "kind_of_order_is_decided_in_this_method": true, "net_moment_μB_per_formula_unit": 0.0, "site_moments_μB": {"Co": [2.64, -2.64], "F2": [0.05, -0.05]}, "list_of_orders": [{"order": "the ground state's order (spins opposed in none of the Co–Co pairs at 3.15 Å, all at 3.38 Å and half at 4.82 Å)", "energy_meV_per_magnetic_atom": -2.9}, {"order": "spins opposed in none of the Co–Co pairs at 3.15 Å, all at 3.38 Å and all at 4.82 Å", "energy_meV_per_magnetic_atom": -2.8}, {"order": "spins opposed in all of the Co–Co pairs at 3.15 Å, all at 3.38 Å and half at 4.82 Å", "energy_meV_per_magnetic_atom": -2.3}, {"order": "spins opposed in none of the Co–Co pairs at 3.15 Å, all at 3.38 Å and none at 4.82 Å", "energy_meV_per_magnetic_atom": -2.3}, {"order": "parallel spins", "energy_meV_per_magnetic_atom": 0}]}, "ground_state": {"method": "r²SCAN+U", "program": "dft", "energy_above_hull_meV_per_atom": 37}, "notes_on_the_results": {"notes": ["By their coarse meshes of k-points, the list's energies can be several meV off.", "Spins are parallel out to 3.15 Å, and opposed in all of the Co–Co pairs at 3.38 Å and in half at 4.82 Å. The spins form (111) layers 2.0 Å apart, two up and two down.", "This is the lowest state found from 13 collinear starts. The list's distances and energies, per Co, are from rougher runs with fewer k-points, on the structure relaxed from parallel spins. With the full k-points, and relaxed only where that promised a gain, this state lies 2.9 meV per Co below parallel spins. Relaxing this order promised next to no gain, so its structure is the one to which the parallel start relaxed. The list leaves out further states, from −2.3 up.", "The electrons with a U may settle in several states, and this is the lowest that a search found in this cell."]}}